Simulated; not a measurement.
{"formula": "TlVBr4", "space_group": "C2/m", "property": "band gap", "method": {"name": "HSE06, without phonons or spin–orbit coupling, but for the values that name the coupling", "program": "dft", "known_error": "In our tests on 44 magnetic insulators of 3d metals, HSE06 missed the measured gap, mostly an edge of absorption, by 0.7 eV on average, and was usually too wide."}, "notes": ["The least direct gap is taken within one spin.", "HSE06's band edges were sought on its k-mesh, at points where the ground state's bands lie at or near their edges, and where its own levels pointed to a narrower gap. So a place that symmetry doesn't fix is usually taken from those bands, and is only rough.", "HSE06 can hold up moments and open a false gap in a compound that is really a metal, as many with one d electron or a mixed valence are.", "That is with the moments along c, and is only an estimate, since a magnet's band edges may be other states in the two methods.", "Coordinates of k are in the reciprocal axes of the conventional cell.", "The remaining notes are on the crystal's structure and ground state.", "r²SCAN+U+rVV10 can choose the wrong magnetic order, or give one to a crystal that really has none."], "caution": "The crystal's structure or ground state is in some doubt; see the notes after the results.", "values": {"band_gap_eV": 1.95, "gap_type": "indirect", "valence_top_at": "near k = (0.05, 0.2, 0)", "conduction_bottom_at": "near k = (1, 0.33, 0)", "least_direct_gap_eV": 2.0, "least_direct_gap_at": "near k = (0.05, 0.2, 0)", "band_gap_with_spin_orbit_eV": 1.93, "sizes_of_the_largest_moments_within_atomic_spheres_μB": {"V": 1.86}}, "structure": {"cell": {"a": 12.127, "b": 3.807, "c": 8.158, "beta": 109.61}, "sites": [["Tl", "2a", 0, 0, 0], ["V", "2d", 0, 0.5, 0.5], ["Br", "4i", 0.1184, 0, 0.4224], ["Br", "4i", 0.3573, 0, 0.1949]], "relaxed_in": "r²SCAN+U+rVV10 (U = 1 eV on V)", "starting_structure": "a calculated one from the Alexandria database"}, "ground_state": {"method": "r²SCAN+U+rVV10", "program": "dft", "energy_above_hull_meV_per_atom": 50, "band_gap_eV": 0.8, "band_gap_with_spin_orbit_eV": 0.78, "magnetic_order": "ferromagnetic", "kind_of_order_is_decided_in_this_method": false}, "notes_on_the_results": {"notes": ["Both edges belong to the majority spin.", "The gap with spin–orbit coupling is HSE06's, less the 0.02 eV that the coupling takes from the gap in r²SCAN+U+rVV10 on this structure.", "The remaining notes are on the crystal's structure and ground state.", "The magnetic order is undecided, since the lowest states are too close to rank with confidence."]}, "run_times": {"this_property": ["HSE06 single point with band energies (6 atoms, 36 k-points, bands at 8 k-points, spin-polarised): 9 s on 16 vCPUs (AMD EPYC)."]}}